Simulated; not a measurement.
{"formula": "NH4V(NH3)O(PO4)", "space_group": "P2_1", "property": "relaxed structure and formation energy", "method": {"name": "r²SCAN+U+rVV10 (U = 1 eV on V)", "program": "dft", "known_error": "On molecular and organic crystals with hydrogen in our tests, none with a Hubbard U, it put 14 formation energies 0.1 eV per atom below their measured enthalpies, and made volumes 5% too small, on average. Its competing phases and elements may have used one too. Put on one zero, their energies agreed within 0.13 meV per atom in nine of ten, but about one magnetic run in fifty ended in another state."}, "notes": ["The hull is built from a list of measured and predicted phases of these elements, in the same method. Most of those were relaxed by a learned potential and then loosely by DFT, which in a few left the potential's cell as it was.", "The energies of the metals with a U, and of O₂, F₂ and Cl₂, each have a shift that is fitted to measured formation enthalpies.", "The formation energy leaves out zero-point energy, which matters with so much hydrogen, and in our tests those of compounds rich in N–H bonds lay 0.06 to 0.19 eV per atom below their measured enthalpies.", "A label such as O1 counts that element's sites, in the structure's order.", "Our list of phases has no other structure of this formula, so none was compared.", "In our tests on six oxides and oxyhalides of Ti or V with one d electron, the gap in r²SCAN with a U was 0.1 to 0.7 eV too narrow in three, but about 0.8 too wide in the three whose measured gaps are only 0.1 to 0.2 eV.", "r²SCAN+U+rVV10 can choose the wrong magnetic order, or give one to a crystal that really has none.", "A U can give moments to a compound with one d electron that really has none, as it does the metal SrVO₃, and VO₂, whose ions really pair."], "caution": "Some of these results are doubtful; see the notes after them.", "values": {"formation_energy_eV_per_atom": -1.362, "energy_above_hull_meV_per_atom": 0, "band_gap_eV": 2.54, "gap_is_direct": false, "least_direct_gap_eV": 2.56, "density_g_per_cm3": 2.4, "volume_Å3_per_atom": 8.51, "magnetic_order": "ferromagnetic", "kind_of_order_is_decided_in_this_method": false, "net_moment_μB_per_formula_unit": 1.0, "dimensions_of_bonding": 1, "is_polar": true, "nearest_neighbours_Å": {"N–H": 1.02, "P–O": 1.52, "V–O": 1.6}, "neighbours": {"V": "4 O (1 at 1.60 and 3 at 1.96 to 1.99 Å) and 1 N at 2.15 Å [distorted VO₄N square pyramid; 1 more O at 2.61 Å]", "P": "4 O at 1.52 to 1.57 Å", "O1, O2 and O3": "1 P at 1.53 to 1.57 Å and 1 V at 1.96 to 1.99 Å (P–O–V 111 to 138°)", "O4": "1 V at 1.60 Å", "O5": "1 P at 1.52 Å", "N1": "3 H at 1.02 Å and 1 V at 2.15 Å", "N2": "4 H (3 at 1.03 and 1 at 1.04 Å)", "H1, H3, H4 and H7": "1 N at 1.03 to 1.04 Å, facing 1 O at 1.75 to 1.96 Å (N–H···O 162 to 175°)", "H2 and H5": "1 N at 1.02 Å, facing 1 O at 2.02 to 2.04 Å (N–H···O 169 to 178°)", "H6": "1 N at 1.02 Å, facing 1 O at 2.57 Å (N–H···O 147°)"}, "lowest_mixture_of_other_formulas": [{"formula": "(NH4)7(HPO4)2(PO4)", "space_group": "P2_1", "share_of_atoms": 0.542, "formation_energy_eV_per_atom": -1.059, "structure_is_from": "the Materials Project"}, {"formula": "(NH4)4P2O7", "space_group": "C2/c", "share_of_atoms": 0.227, "formation_energy_eV_per_atom": -1.1, "structure_is_from": "the Materials Project"}, {"formula": "V4O3(PO4)2", "space_group": "P-1", "share_of_atoms": 0.133, "formation_energy_eV_per_atom": -2.555, "structure_is_from": "our own calculations"}, {"formula": "V2O3", "space_group": "C2/c", "share_of_atoms": 0.078, "formation_energy_eV_per_atom": -2.526, "structure_is_from": "the Materials Project"}, {"formula": "N2", "share_of_atoms": 0.021}], "energy_above_that_mixture_meV_per_atom": -2}, "structure": {"cell": {"a": 6.727, "b": 4.869, "c": 8.317, "beta": 90.2}, "sites": [["V", "2a", 0.1472, 0, 0.3364], ["P", "2a", 0.1293, 0.9547, 0.7242], ["O", "2a", 0.0323, 0.2818, 0.1894], ["O", "2a", 0.0782, 0.2606, 0.7258], ["O", "2a", 0.1215, 0.8321, 0.5499], ["O", "2a", 0.3283, 0.8575, 0.245], ["O", "2a", 0.3334, 0.9151, 0.7991], ["N", "2a", 0.3351, 0.3103, 0.4396], ["N", "2a", 0.3333, 0.4347, 0.9837], ["H", "2a", 0.2052, 0.4074, 0.0502], ["H", "2a", 0.2607, 0.4808, 0.4775], ["H", "2a", 0.3243, 0.6134, 0.9163], ["H", "2a", 0.3479, 0.2727, 0.9058], ["H", "2a", 0.437, 0.3674, 0.3546], ["H", "2a", 0.4135, 0.2435, 0.537], ["H", "2a", 0.4523, 0.4432, 0.0611]], "relaxed_in": "r²SCAN+U+rVV10 (U = 1 eV on V)", "before_relaxation": {"source": "a calculated one from the Materials Project", "space_group": "P2_1", "cell": {"a": 6.908, "b": 4.959, "c": 8.562, "beta": 90.95}, "sites": [["V", "2a", 0.1389, 0, 0.3389], ["P", "2a", 0.1341, 0.9543, 0.7235], ["O", "2a", 0.0259, 0.2843, 0.194], ["O", "2a", 0.0826, 0.2573, 0.7219], ["O", "2a", 0.1272, 0.8331, 0.552], ["O", "2a", 0.3186, 0.8622, 0.2462], ["O", "2a", 0.3323, 0.9182, 0.8027], ["N", "2a", 0.3244, 0.3087, 0.436], ["N", "2a", 0.3238, 0.4336, 0.9897], ["H", "2a", 0.198, 0.4085, 0.0538], ["H", "2a", 0.2524, 0.4644, 0.4887], ["H", "2a", 0.3215, 0.6186, 0.9315], ["H", "2a", 0.3301, 0.2824, 0.9064], ["H", "2a", 0.4091, 0.3847, 0.3491], ["H", "2a", 0.4154, 0.227, 0.5187], ["H", "2a", 0.4423, 0.4232, 0.0653]]}}, "measured": ["Measured at an unlisted temperature: a = 6.777 Å, b = 4.915 Å, c = 8.455 Å and β = 91.11° (Fratzky et al., Acta Crystallographica C, 1999; COD 2008133). The relaxed volume is 3.2% smaller. In the measured cell, the relaxed fractional coordinates put every atom but H within 0.09 Å of its measured place, and every H within 0.36 Å. A measured place of H is often rough, above all where it was found with X-rays, which hardly see H and put it too near the atom that it is bonded to."], "notes_on_the_results": {"notes": ["DFT reaches this structure both by itself and after a learned potential has taken the relaxation's first steps. No distortion of lower symmetry was looked for, except any that an order of spins or orbitals brings, so the crystal may be unstable against one.", "The lowest orders that were compared lie within 1 meV per magnetic atom of each other, so in this method the crystal would order only below about 10 K, if at all, unless other pairs of spins couple more strongly.", "Through its 4 O and 1 N, V shares corners with 3 P. Through its 4 O, P shares corners with 3 V.", "The strongest bonds, judged by their lengths, form chains and separate NH₄ groups, and the shortest contact between those is O–H at 1.75 Å. Between atoms other than H it is O–N at 2.76 Å.", "The formation energy is relative to V's fitted energy, black P (measured enthalpies usually start from red P or else from white P, which lies higher), O₂'s fitted energy, N₂ molecules and H₂ molecules.", "The relaxed crystal is itself among the listed phases, one from the Materials Project, and the Materials Project or the COD lists a sample in its space group.", "The magnetic order is undecided, since the lowest states are too close to rank with confidence.", "Occupations of the d shells' natural orbitals, out of 1 for each spin, with U = 1 eV on V: V, majority 0.99, 0.38, 0.30, 0.29, 0.23 and minority 0.32, 0.24, 0.22 × 2, 0.07.", "The electrons with a U may settle in several states, and this is the lowest that a search found in this cell.", "The band gap is indirect, from a point near k = (0, 0.29, 0.5) to the zone-boundary point k = (0, 0, 0.5). Both edges of the gap belong to the majority spin. The least direct gap within one spin lies at a point near k = (0, 0.23, 0.5). Here k is in the reciprocal axes of the conventional cell."]}, "run_times": {"relaxation_and_ground_state": ["The learned potential PET-OMat, first guess at the structure, which DFT may not use (32 atoms): 10 s on 4 vCPUs (Intel Xeon).", "r²SCAN+U+rVV10 single point, 18 runs (spin-polarised): from 9 s (32 atoms, 24 k-points, light settings) to 27 s (64 atoms, 24 k-points, light settings) on 16 vCPUs (AMD EPYC), summing to 4.8 min.", "r²SCAN+U+rVV10 single point (32 atoms, 36 k-points, light settings): 16 s on 4 vCPUs (AMD EPYC).", "r²SCAN+U+rVV10 search for the lowest filling of the orbitals, 3 runs (32 atoms, 12 k-points, spin-polarised, light settings): 28 to 29 s each on 4 vCPUs (AMD EPYC), summing to 86 s.", "r²SCAN+U+rVV10 relaxation, 5 runs (spin-polarised): from 26 s (32 atoms, 24 k-points, 9 steps) to 1.7 min (64 atoms, 84 k-points, 2 steps) on 16 vCPUs (AMD EPYC), summing to 4.0 min.", "r²SCAN+U+rVV10 single point with band energies, 3 runs (32 atoms, 168 k-points, spin-polarised): from 34 s (bands at 34 k-points) to 52 s (bands at 86 k-points) on 16 vCPUs (AMD EPYC), summing to 2.0 min.", "Together these used 3.0 vCPU-hours."]}}